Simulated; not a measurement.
{"formula": "Sr2AgIn6", "space_group": "P-3m1", "property": "orbital make-up of the electronic states", "method": {"name": "r²SCAN, with Löwdin's projections of the states", "program": "our DFT code", "known_error": "In our tests on 61 crystals, our DFT code and VASP agreed within 0.05 eV on a centre and 1 point on a share nine times in ten, but another choice of orbitals often changes a share by 10 to 60% of itself, and typically moves a centre by 0.1 eV, or by 0.3 for an early metal's d and 0.7 for a metal's p."}, "notes": ["Our DFT code projects the states on free atoms' orbitals, made orthogonal by Löwdin's method, and our own script averages over energy, so counts and shares are approximate.", "A shell's centre is the mean energy of the middle 80% of its filled states, over all its element's atoms, and its marks are the means around their 10% and 90% points. Its count includes its share of the bonds, so a formally empty shell has one too.", "Energies are from the Fermi level, and states are counted down to −12 eV, or −17 for In 5s and In 5p. A shell may have gaps between its marks, so its centre is a mean and needn't be a level. Weight in a distant band can pull a mark far out, and the centre too.", "Densities of states are of both spins, and are converged to about 5%, except beside narrow peaks and in dips. Those at the Fermi level are averaged over about 0.1 eV, so beside a steep edge they take in its tail.", "The rest of the states lies in shells that aren't named, such as most elements' outer s, or in no orbital, as between the atoms. Most metals' empty p shells aren't projected on, so their neighbours' counts and shares take in part of that weight.", "The empty d shell of Sr is projected on for the shares, and not for the counts.", "The d shell of Sr is wide enough to take in part of the neighbours' states, so its weight at the Fermi level can be too high.", "These states are calculated without spin–orbit coupling, which would split In 5p."], "values": {"filled_shells": {"Ag 4d": {"electrons_per_atom": 9.8, "centre_eV": -4.99, "lower_mark_eV": -5.6, "upper_mark_eV": -4.4}, "In 5s": {"electrons_per_atom": 1.3, "centre_eV": -5.18, "lower_mark_eV": -8.2, "upper_mark_eV": -1.5}, "In 5p": {"electrons_per_atom": 2.2, "centre_eV": -2.58, "lower_mark_eV": -6.7, "upper_mark_eV": -0.4}}, "states_at_the_fermi_level_per_eV_per_atom": 0.44, "mean_states_per_eV_per_atom_in_ranges_from_the_fermi_level": {"−1.5 to 0 eV": 0.5, "−0.3 to 0 eV": 0.53, "0 to 0.3 eV": 0.41, "0 to 1.5 eV": 0.34}, "shares_at_the_fermi_level_percent": {"In 5p": 58, "Sr 4d": 24, "In 5s": 11, "Ag 4d": 2, "the rest": 4}, "states_at_the_fermi_level_per_eV_per_atom_of_its_element": {"Sr 4d": 0.47, "Ag 4d": 0.08, "In 5s": 0.075, "In 5p": 0.38}}, "structure": {"cell": {"a": 6.565, "c": 6.556}, "sites": [["Sr", "2d", "1/3", "2/3", 0.1419], ["Ag", "1a", 0, 0, 0], ["In", "6i", 0.1731, 0.8269, 0.6756]], "relaxed_in": "r²SCAN", "starting_structure": "a calculated one from the Alexandria database"}, "ground_state": {"method": "r²SCAN", "program": "our DFT code", "energy_above_hull_meV_per_atom": 44, "magnetic_order": "none"}, "notes_on_the_results": {"notes": ["Within 1.5 eV of the Fermi level the density of states, per eV and atom and averaged over about 0.1 eV, is highest (0.55) at −0.55 eV. It stays above half of that from −2.12 to +1.13 eV, which reaches beyond those 1.5 eV. Within 1.5 eV of the Fermi level it is lowest (0.25) at +1.20 eV."]}, "run_times": {"this_property": ["Our DFT code, r²SCAN single point with density of states, 2 runs (9 atoms, 6×6×6 k-mesh, 1,440-point k-mesh for the density of states): 20 to 23 s each on 16 vCPUs (AMD EPYC).", "Of these, the runs added for the analysis of the shells (methods run: r²SCAN) used 5.3 vCPU-minutes.", "Of these, the runs added for the analysis of the Fermi level (methods run: r²SCAN) used 6.1 vCPU-minutes.", "A calculation may also rest on runs that weren't added for it."]}}